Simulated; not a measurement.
{"formula": "C11H11N3S2", "space_group": "P-1", "property": "relaxed structure and formation energy", "method": {"name": "r²SCAN+rVV10", "program": "dft", "known_error": "On molecular and organic crystals with hydrogen in our tests, none with a Hubbard U, it put 14 formation energies 0.1 eV per atom below their measured enthalpies, and made volumes 5% too small, on average. Its competing phases and elements may have used any of our builds. Put on one zero, their energies agreed within 0.13 meV per atom in nine of ten, but about one magnetic run in fifty ended in another state."}, "notes": ["The hull is built from a list of measured and predicted phases of these elements, in the same method. Most of those were relaxed by a learned potential and then loosely by DFT, which in a few left the potential's cell as it was.", "The formation energy leaves out zero-point energy, which matters with so much hydrogen.", "The cohesive energy is relative to free atoms, and not to free molecules.", "An organic compound can lie far above the hull and still keep, since its bonds change only over high barriers.", "The groups are judged by their atoms' distances, and leave out bonds to metals.", "A label such as C1 counts that element's sites, in the structure's order.", "The formation energy is relative to graphite, H₂ molecules, N₂ molecules and orthorhombic S₈.", "Our list of phases has no other structure of this formula, so none was compared.", "In a crystal of molecules, the gap in r²SCAN+rVV10 was typically 35 to 45% narrower than by G₀W₀ in our tests."], "structure": {"cell": {"a": 6.522, "b": 8.012, "c": 11.233, "alpha": 84.7, "beta": 77.43, "gamma": 71.12}, "sites": [["C", "2i", 0.0131, 0.2182, 0.4921], ["C", "2i", 0.0672, 0.3271, 0.395], ["C", "2i", 0.1475, 0.1592, 0.5778], ["C", "2i", 0.2358, 0.8348, 0.9355], ["C", "2i", 0.2552, 0.3787, 0.3831], ["C", "2i", 0.3368, 0.2087, 0.5663], ["C", "2i", 0.3181, 0.4937, 0.277], ["C", "2i", 0.3205, 0.7387, 0.8133], ["C", "2i", 0.3891, 0.3185, 0.4694], ["C", "2i", 0.4011, 0.3554, 0.0765], ["C", "2i", 0.4749, 0.8165, 0.093], ["H", "2i", 0.0386, 0.624, 0.6712], ["H", "2i", 0.1021, 0.0761, 0.6541], ["H", "2i", 0.1341, 0.8213, 0.4981], ["H", "2i", 0.099, 0.797, 0.9926], ["H", "2i", 0.1886, 0.9778, 0.9238], ["H", "2i", 0.1726, 0.5791, 0.244], ["H", "2i", 0.2072, 0.672, 0.7978], ["H", "2i", 0.3449, 0.8298, 0.7368], ["H", "2i", 0.4009, 0.5788, 0.3043], ["H", "2i", 0.4442, 0.1603, 0.6319], ["H", "2i", 0.4648, 0.6405, 0.5394], ["N", "2i", 0.2169, 0.4211, 0.0368], ["N", "2i", 0.429, 0.7712, 0.9914], ["N", "2i", 0.4669, 0.3913, 0.1741], ["S", "2i", 0.2542, 0.318, 0.9053], ["S", "2i", 0.3093, 0.9677, 0.1923]], "relaxed_in": "r²SCAN+rVV10", "before_relaxation": {"source": "a measured one from the Crystallography Open Database", "space_group": "P-1", "cell": {"a": 6.665, "b": 8.183, "c": 11.246, "alpha": 83.31, "beta": 77.6, "gamma": 69.86}, "sites": [["C", "2i", 0.0147, 0.2212, 0.4848], ["C", "2i", 0.0733, 0.3273, 0.3883], ["C", "2i", 0.1366, 0.1621, 0.5744], ["C", "2i", 0.2382, 0.8336, 0.933], ["C", "2i", 0.2545, 0.3763, 0.3823], ["C", "2i", 0.3183, 0.2083, 0.5697], ["C", "2i", 0.321, 0.49, 0.2769], ["C", "2i", 0.3226, 0.7434, 0.8112], ["C", "2i", 0.3763, 0.316, 0.4739], ["C", "2i", 0.4007, 0.355, 0.0784], ["C", "2i", 0.4776, 0.8134, 0.0892], ["H", "2i", 0.013, 0.629, 0.675], ["H", "2i", 0.086, 0.093, 0.64], ["H", "2i", 0.111, 0.811, 0.513], ["H", "2i", 0.123, 0.799, 0.9815], ["H", "2i", 0.189, 0.959, 0.9213], ["H", "2i", 0.197, 0.57, 0.247], ["H", "2i", 0.225, 0.689, 0.794], ["H", "2i", 0.346, 0.824, 0.744], ["H", "2i", 0.4, 0.56, 0.3024], ["H", "2i", 0.408, 0.169, 0.626], ["H", "2i", 0.499, 0.65, 0.53], ["N", "2i", 0.2176, 0.4205, 0.0393], ["N", "2i", 0.431, 0.7701, 0.9886], ["N", "2i", 0.4684, 0.3897, 0.1745], ["S", "2i", 0.254, 0.3196, 0.909], ["S", "2i", 0.3154, 0.9608, 0.1876]]}}, "values": {"formation_energy_eV_per_atom": 0.0, "energy_above_hull_meV_per_atom": 214, "cohesive_energy_eV_per_atom": 4.85, "band_gap_eV": 2.96, "gap_is_direct": false, "least_direct_gap_eV": 2.98, "density_g_per_cm3": 1.53, "volume_Å3_per_atom": 10.04, "magnetic_order": "none", "covalent_groups_of_non_metals_per_formula_unit": {"C11H11N3S2": 1}, "dimensions_of_bonding": 0, "is_polar": false, "nearest_neighbours_Å": {"C–H": 1.08, "C–N": 1.3, "C–C": 1.39, "C–S": 1.66, "N–S": 1.69}, "neighbours": {"C1, C2, C3, C6 and C9": "1 H at 1.08 to 1.09 Å and 2 C at 1.39 Å (C–C–C 120 to 121°)", "C4, C7 and C8": "2 H at 1.09 Å (108 to 110° apart), 1 N at 1.45 to 1.47 Å and 1 C at 1.51 to 1.54 Å (N–C–C 102 to 112°)", "C5": "3 C (2 at 1.39 and 1 at 1.51 Å)", "C10": "3 N (1 at 1.30, 1 at 1.35 and 1 at 1.37 Å)", "C11": "1 N at 1.35 Å and 2 S at 1.66 and 1.75 Å", "H1, H2, H3, H4, H5, H6, H7, H8, H9, H10 and H11": "1 C at 1.08 to 1.09 Å", "N1": "1 C at 1.30 Å and 1 S at 1.69 Å (C–N–S 106°)", "N2": "3 C (1 at 1.35, 1 at 1.37 and 1 at 1.45 Å)", "N3": "3 C (1 at 1.35, 1 at 1.46 and 1 at 1.47 Å)", "S1": "1 N at 1.69 Å and 1 C at 1.75 Å (N–S–C 96°)", "S2": "1 C at 1.66 Å"}, "lowest_mixture_of_other_formulas": [{"formula": "(NH4)2S", "space_group": "Fm-3m", "share_of_atoms": 0.475, "formation_energy_eV_per_atom": -0.377, "structure_is_from": "OQMD"}, {"formula": "C", "share_of_atoms": 0.401}, {"formula": "(NH4)2S5", "space_group": "P2_1/c", "share_of_atoms": 0.093, "formation_energy_eV_per_atom": -0.3, "structure_is_from": "the Materials Project"}, {"formula": "C3H6N6", "space_group": "P2_1/c", "share_of_atoms": 0.031, "formation_energy_eV_per_atom": -0.23}], "energy_above_that_mixture_meV_per_atom": 214}, "measured": ["Measured at 130 K: a = 6.665 Å, b = 8.183 Å, c = 11.246 Å, α = 83.31°, β = 77.60° and γ = 69.86° (Journal of Organic Chemistry, 2003; COD 4022443). The relaxed volume is 3.5% smaller. In the measured cell, the relaxed fractional coordinates put every atom but H within 0.13 Å of its measured place, and every H within 0.27 Å. A measured place of H is often rough, above all where it was found with X-rays, which hardly see H and put it too near the atom that it is bonded to."], "notes_on_the_results": {"notes": ["DFT reaches this structure both by itself and after a learned potential has taken the relaxation's first steps. No distortion of lower symmetry was looked for, except any that an order of spins or orbitals brings, so the crystal may be unstable against one.", "The strongest bonds, judged by their lengths, form separate C₁₁H₁₁N₃S₂ groups, and the shortest contact between those is H–H at 2.11 Å. Between atoms other than H it is N–N at 2.97 Å.", "No moments survive from a start with parallel spins.", "The band gap is indirect, from a point near k = (0.11, −0.3, 0.5) to Γ. The least direct gap lies at Γ. Here k is in the reciprocal axes of the conventional cell."]}, "run_times": {"relaxation_and_ground_state": ["The learned potential PET-MAD, first guess at the structure, which DFT may not use (54 atoms): 42 s on 4 vCPUs (AMD EPYC).", "r²SCAN+rVV10 single point, 2 runs (54 atoms, 18 k-points, spin-polarised): 16 to 19 s each on 16 vCPUs.", "r²SCAN+rVV10 relaxation, 6 runs (54 atoms): from 10 s (18 k-points, 2 steps) to 78 s (18 k-points, 15 steps) on 16 vCPUs (Intel Xeon), summing to 3.8 min.", "r²SCAN+rVV10 single point with band energies, 3 runs (54 atoms, 18 k-points): from 10 s (bands at 22 k-points) to 36 s (bands at 110 k-points) on 16 vCPUs (Intel Xeon), summing to 60 s.", "Together these used 89 vCPU-minutes."]}}